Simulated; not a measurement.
{"formula": "Sr2GdBiO6", "space_group": "P2_1/c", "property": "lattice thermal conductivity", "of": {"temperature_K": 300}, "method": {"name": "the phonons' Boltzmann equation with three-phonon, four-phonon and isotope scattering but none by spins, and wave-like tunnelling between branches, on forces from r²SCAN", "program": "The DFT code, phono3py 4.13 and FourPhonon 1.3, with our own scripts for the force constants", "known_error": "In our test of r²SCAN near 300 K on 44 crystals that are bonded in three dimensions, it lay typically 13% above single crystals' measured values and 50% above polycrystals', and one in ten was off by a factor of 2. None of those was a metal or a magnet, or held hydrogen."}, "notes": ["The crystal is taken as perfectly ordered, and any mixing of its elements on one kind of site, as in a solid solution, would usually lower the conductivity, and greatly if their masses differ widely.", "The conductivity is a mean over directions, for the perfect lattice as it is at 0 K, whether or not that survives to this temperature.", "The force constants were fitted to the forces in 70 randomly displaced supercells, with Born charges found by perturbation theory with PBEsol, on the crystal as relaxed in that.", "The forces are those of the antiferromagnetic state that was calculated, at 0 K. Heat that the spins carry is left out, and so is their scattering of phonons. That scattering would lower the lattice's part, above all where the spins are disordered. In our test at 300 K, MnF₂, MnO and MnTe, and NiO and Fe₂O₃ with a U, came out at 0.7 to 1.4 times their measured conductivities, but Cr₂O₃ at 3.4 times.", "The strongest bonds set the cubic forces' share, which says little of a loosely held atom.", "The carriers' medians are weighted by the heat that each mode carries, and that of the free path needn't be the product of the other two. These medians follow whichever modes still carry the heat, so more scattering can raise them.", "Branches are counted from the lowest at each wavevector.", "The phonons' mesh has 315 wavevectors, and a listed mode's share of the heat is that of all its equivalent wavevectors together. The modes nearest Γ also stand for the longer waves that the mesh misses, so their shares, and those of the lowest frequencies, depend on the mesh.", "Tunnelling between branches is in the conductivity, and is left out of the shares of the heat and of the medians.", "The heat capacity and the diffusivity too are the vibrations' alone.", "Wavevectors q are in the reciprocal axes of the conventional cell.", "The vibrations are calculated without spin–orbit coupling, which can shift them with such heavy atoms.", "The remaining notes are on the crystal's structure and ground state.", "The gap in r²SCAN is typically 20 to 30% too narrow, by our tests.", "r²SCAN can choose the wrong magnetic order, or give one to a crystal that really has none."], "caution": "The crystal's structure or ground state is in some doubt; see the notes after the results.", "structure": {"cell": {"a": 5.918, "b": 6.054, "c": 10.292, "beta": 124.91}, "sites": [["Sr", "4e", 0.2618, 0.0451, 0.7499], ["Gd", "2a", 0, 0, 0], ["Bi", "2d", 0.5, 0, 0.5], ["O", "4e", 0.1653, 0.0348, 0.2606], ["O", "4e", 0.2637, 0.6969, 0.0489], ["O", "4e", 0.3596, 0.2155, 0.0526]], "relaxed_in": "r²SCAN", "starting_structure": "a calculated one from the Materials Project"}, "values": {"conductivity_W_per_m_K": 3.2, "conductivity_by_axis_W_per_m_K": {"a": 3.2, "b": 3.1, "c": 3.1}, "principal_conductivities_W_per_m_K": [3.0, 3.1, 3.4], "isotopically_pure_conductivity_W_per_m_K": 3.2, "conductivity_in_100_nm_grains_W_per_m_K": 2.3, "conductivity_by_axis_within_one_100_nm_grain_W_per_m_K": {"a": 2.3, "b": 2.2, "c": 2.2}, "frequency_below_which_heat_is_carried_in_100_nm_grains_cm-1": {"50%": 60, "90%": 178}, "percent_of_heat_by_the_lowest_three_branches_in_100_nm_grains": 62, "lattice_thermal_diffusivity_mm2_per_s": 1.4, "isochoric_heat_capacity_MJ_per_m3_K": 2.31, "heat_carriers": {"median_free_path_nm": 37, "median_speed_km_per_s": 2.7, "median_lifetime_ps": 12, "percent_of_heat_capacity_that_carries_half_the_heat": 0.44}, "frequency_below_which_heat_is_carried_cm-1": {"50%": 49, "90%": 136}, "percent_of_heat_by_frequency_cm-1": {"0 to 25": 13, "25 to 50": 38, "50 to 75": 23, "75 to 100": 7, "100 to 125": 6, "125 to 150": 4, "150 to 175": 2, "175 to 200": 1, "200 to 225": 0, "225 to 250": 1, "over 250": 5}, "percent_of_heat_by_branch": {"1": 24, "2": 21, "3": 29, "4": 3, "5": 2, "6": 1, "7 to 60": 21}, "modes_that_carry_the_most_heat": [{"branch": 3, "at": "q = (1/9, 0, 0)", "equivalent_wavevectors": 2, "frequency_cm-1": 40, "speed_km_per_s": 5.0, "lifetime_ps": 32, "percent_of_heat": 4.5}, {"branch": 3, "at": "q = (0, 0, 1/5)", "equivalent_wavevectors": 2, "frequency_cm-1": 44, "speed_km_per_s": 5.4, "lifetime_ps": 24, "percent_of_heat": 3.9}, {"branch": 3, "at": "q = (0, 1/7, 0)", "equivalent_wavevectors": 2, "frequency_cm-1": 43, "speed_km_per_s": 5.2, "lifetime_ps": 19, "percent_of_heat": 3.4}, {"branch": 3, "at": "q = (1/9, 0, −1/5)", "equivalent_wavevectors": 2, "frequency_cm-1": 38, "speed_km_per_s": 5.2, "lifetime_ps": 24, "percent_of_heat": 3.3}, {"branch": 3, "at": "q = (0, 1/7, 1/5)", "equivalent_wavevectors": 4, "frequency_cm-1": 60, "speed_km_per_s": 5.2, "lifetime_ps": 12, "percent_of_heat": 3.1}, {"branch": 3, "at": "q = (1/9, 1/7, −1/5)", "equivalent_wavevectors": 4, "frequency_cm-1": 58, "speed_km_per_s": 5.1, "lifetime_ps": 12, "percent_of_heat": 3.1}, {"branch": 3, "at": "q = (1/9, 1/7, 0)", "equivalent_wavevectors": 4, "frequency_cm-1": 61, "speed_km_per_s": 5.1, "lifetime_ps": 11, "percent_of_heat": 2.8}, {"branch": 1, "at": "q = (1/9, 0, −1/5)", "equivalent_wavevectors": 2, "frequency_cm-1": 22, "speed_km_per_s": 3.0, "lifetime_ps": 47, "percent_of_heat": 2.1}], "heat_capacity_weighted_anharmonic_linewidth_percent_of_frequency": 3.1, "cubic_forces_at_classical_thermal_displacements_percent_of_harmonic": 16, "four_phonon_percent_of_heat_carrying_phonons_scattering": 11, "tunnelling_percent_of_conductivity": 13}, "ground_state": {"method": "r²SCAN", "program": "dft", "energy_above_hull_meV_per_atom": 0, "magnetic_order": "antiferromagnetic", "kind_of_order_is_decided_in_this_method": false}, "notes_on_the_results": {"notes": ["The direction of the lowest principal value lies 19° from c.", "The conductivity would be 12% higher without four-phonon scattering, and unchanged in the relaxation-time approximation.", "Our own correction for the longest sound waves, which phono3py's mesh samples poorly, gives 17% of the conductivity.", "The grains' walls are taken to scatter every phonon. The conductivity in grains includes 0.42 W/(m K) of tunnelling, which was calculated again with the walls' scattering added to the modes' widths. The values by axis within one grain include tunnelling.", "Tunnelling isn't calculated again for the mean values without four-phonon scattering and with one isotope of each element, but is held at 0.42 W/(m K).", "By the fitted force constants, the lowest optical mode at Γ is 75 cm⁻¹, with 35% of its kinetic energy on Bi, 25% on Sr, 23% on Gd and 17% on O; and the lowest mode of the waves that double the cell, at q = (0, 0, 1/2), is 51 cm⁻¹, moving the atoms mostly along a, with 29% of its kinetic energy on Bi, 28% on Gd, 27% on Sr and 15% on O. A mode can be low because its atoms are heavy, so these shares needn't show which atom is held most loosely.", "A separate calculation of its harmonic spectrum, by frozen waves, found no imaginary mode at its own wavevectors.", "The remaining notes are on the crystal's structure and ground state.", "Learned potentials relaxed some other structures of this formula and put them higher, and DFT didn't calculate them, so one may still be lower.", "The magnetic order is undecided, since the lowest states are too close to rank with confidence.", "The gap depends on the order: in r²SCAN and on the same k-points, another state, with a net moment of 7.0 μB per formula unit, has a gap that is 0.12 eV narrower."]}, "run_times": {"this_property": ["Drawing of randomly displaced supercells: 2 s on 4 vCPUs (AMD EPYC).", "r²SCAN single point, 74 runs (spin-polarised): from 15 s (60 atoms, 4 k-points) to 2.1 min (100 atoms, 6 k-points) on 16 vCPUs, summing to 48 min.", "PBEsol single point (20 atoms, 36 k-points, spin-polarised): 29 s on 4 vCPUs (Intel Xeon).", "PBEsol single point (20 atoms, 140 k-points, spin-polarised): 62 s on 16 vCPUs (Intel Xeon).", "PBEsol relaxation (20 atoms, 36 k-points, spin-polarised, 5 steps): 18 s on 16 vCPUs (Intel Xeon).", "PBEsol single point with band energies, 2 runs (20 atoms, 140 k-points, spin-polarised): 45 s (bands at 29 k-points) and 55 s (bands at 147 k-points) on 16 vCPUs (Intel Xeon).", "PBEsol DFPT permittivity and Born charges with their ground state (20 atoms, 60 k-points, further k-points of its own for the field's response, spin-polarised): 3.2 min on 16 vCPUs (Intel Xeon).", "phono3py and FourPhonon, phonon Boltzmann transport with three-phonon scattering and randomly sampled four-phonon processes, after a fit of force constants to given forces (20 atoms, 315 three-phonon q-points): 6.7 min on 16 vCPUs (AMD EPYC).", "Together these used 16 vCPU-hours."]}}